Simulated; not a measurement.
{"formula": "BeICl", "space_group": "C2/m", "property": "relaxed structure and formation energy", "method": {"name": "r²SCAN+rVV10", "program": "our DFT code", "known_error": "On crystals of molecules or chains in our tests, it missed measured formation enthalpies by 0.07 eV per atom and volumes by 3% on average. Its competing phases and elements may have used any of our builds. Put on one zero, their energies agreed within 0.13 meV per atom in nine of ten, but about one magnetic run in fifty ended in another state."}, "notes": ["The values with spin–orbit coupling rest on a further run, with no atom moved. All the others leave it out. In our tests on six compounds, our DFT code and VASP differed by 0.01 eV per atom on average in the coupling's effect on the formation energy.", "The hull is built from a list of measured and predicted phases of these elements, in the same method. Most of those were relaxed by a learned potential and then loosely by DFT, which in a few left the potential's cell as it was.", "The formation energy is relative to hcp Be, solid I₂ and Cl₂ molecules.", "Our list of phases has no other structure of this formula, so none was compared.", "The gap of a halide in r²SCAN+rVV10 is typically 25 to 35% too narrow, by our tests."], "structure": {"cell": {"a": 12.63, "b": 5.668, "c": 5.299, "beta": 114.78}, "sites": [["Be", "4g", 0, 0.2302, 0], ["I", "4i", 0.3726, 0, 0.6492], ["Cl", "4i", 0.0897, 0, 0.8705]], "relaxed_in": "r²SCAN+rVV10", "before_relaxation": {"source": "a calculated one from the Open Quantum Materials Database", "space_group": "C2/m", "cell": {"a": 12.696, "b": 5.686, "c": 6.094, "beta": 116.6}, "sites": [["Be", "4g", 0, 0.2302, 0], ["I", "4i", 0.382, 0, 0.6724], ["Cl", "4i", 0.0975, 0, 0.9112]]}}, "values": {"formation_energy_eV_per_atom": -1.148, "energy_above_hull_meV_per_atom": 30, "cohesive_energy_eV_per_atom": 3.37, "band_gap_eV": 5.18, "gap_is_direct": false, "least_direct_gap_eV": 5.45, "density_g_per_cm3": 3.3, "volume_Å3_per_atom": 28.7, "magnetic_order": "none", "formation_energy_with_spin_orbit_eV_per_atom": -1.138, "band_gap_with_spin_orbit_eV": 5.14, "least_direct_gap_with_spin_orbit_eV": 5.29, "dimensions_of_bonding": 1, "is_polar": false, "nearest_neighbours_Å": {"Be–Cl": 2.03, "Be–I": 2.42}, "neighbours": {"Be": "2 Cl at 2.03 Å (100° apart) and 2 I at 2.42 Å [BeCl₂I₂ tetrahedron, angles 100 to 116°]", "I": "2 Be at 2.42 Å (78° apart)", "Cl": "2 Be at 2.03 Å (80° apart)"}, "shortest_distances_of_other_pairs_Å": {"Be–Be": 2.61}, "lowest_mixture_of_other_formulas": [{"formula": "BeCl2", "space_group": "I4_1/acd", "share_of_atoms": 0.5, "formation_energy_eV_per_atom": -1.707, "structure_is_from": "the Materials Project"}, {"formula": "BeI2", "space_group": "I4_1/acd", "share_of_atoms": 0.5, "formation_energy_eV_per_atom": -0.65, "structure_is_from": "the Materials Project"}], "energy_above_that_mixture_meV_per_atom": 30}, "notes_on_the_results": {"notes": ["DFT reaches this structure both by itself and after a learned potential has taken the relaxation's first steps. No distortion of lower symmetry was looked for, except any that an order of spins or orbitals brings, so the crystal may be unstable against one.", "Through its 2 I and 2 Cl, Be shares edges with 2 Be.", "The strongest bonds, judged by their lengths, form chains, and the shortest contact between those is Cl–Cl at 3.62 Å.", "No moments survive from a start with parallel spins.", "The band gap is indirect, from a point near k = (0.5, 0, −0.55) to a point near k = (0.94, 0.26, 0.02). The least direct gap lies at a point near k = (0.58, 0.26, 0.14). Here k is in the reciprocal axes of the conventional cell."]}, "run_times": {"relaxation_and_ground_state": ["The learned potential PET-MAD, first guess at the structure, which DFT may not use (6 atoms): 11 s on 4 vCPUs (AMD EPYC).", "Our DFT code, r²SCAN+rVV10 single point, 3 runs (6 atoms): from 4 s (32 k-points) to 28 s (48 k-points, spin-polarised) on 4 vCPUs (Intel Xeon), summing to 41 s.", "Our DFT code, r²SCAN+rVV10 relaxation, 4 runs (6 atoms): from 9 s (48 k-points, 2 steps) to 41 s (48 k-points, 7 steps) on 4 vCPUs (Intel Xeon), summing to 72 s.", "Our DFT code, r²SCAN+rVV10 relaxation (6 atoms, 245 k-points, 2 steps): 8 s on 16 vCPUs (Intel Xeon).", "Our DFT code, r²SCAN+rVV10 single point with band energies, 3 runs (6 atoms, 48 k-points): from 5 s (bands at 30 k-points) to 8 s (bands at 117 k-points) on 4 vCPUs (Intel Xeon), summing to 20 s.", "Our DFT code, r²SCAN+rVV10+SOC single point with band energies (6 atoms, 32 k-points, bands at 13 k-points): 12 s on 16 vCPUs (Intel Xeon).", "Together these used 15 vCPU-minutes."]}}